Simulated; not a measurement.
{"series": "2 H at the O vacancy of amorphous SiO₂ in a stack of HfO₂/SiO₂ on Si₀.₇₅Ge₀.₂₅(001), by its depth at interface 1, the upper (001) face of Si₀.₇₅Ge₀.₂₅ under SiO₂", "what_changes": "its depth, and with it the local bonds and strain, which differ from site to site", "about": "These values are gathered from the members' own records, and the series may have further members that aren't given here. A pair of members is compared in the methods that have both. The methods disagree on it if two put it in opposite orders, each by more than any stated margin, and it's otherwise too close to tell if one is within that margin. Signs are counted likewise. A percentage is null where the mean size is within the margin. Agreement between methods doesn't show that they're right.", "quantities": [{"quantity": "the binding energy against the free atoms or radicals, in eV, with the Fermi level at mid-gap in Si₀.₇₅Ge₀.₂₅", "methods_and_checks": ["Plane-wave PAW DFT, with waves that fade out about a cutoff of 510 eV and end at 561, the one k-point (¼, ¼, ¼) and 0.01 eV of Gaussian smearing. The meta-GGA r²SCAN and the screened hybrid HSE06 each relaxed all the atoms, at a fixed lattice. The learned potential PET-MAD proposed the forms. Each defect is in its lowest held charge, and a group such as OH is whole unless a note says otherwise. A layer's band edges are calculated apart, in the same functional on a k-mesh, and lined up by the potential at its inner atoms. They are the bulk material's, and lack a thin layer's confinement, though a monolayer's are those of the lone sheet. A crystal's have r²SCAN's shift from spin–orbit coupling, which nothing else has, and a glass's lie in the tails of its bands. Against 10 measured activation energies of H₂'s reaction with dangling bonds and of the H's loss, with zero-point terms, HSE06 was 0.35 eV off on average (16% of their size). That missed our marks, but beat predicting no change between like cases. The others' mean misses were: HISS 0.36 eV (17%), r²SCAN 0.39 eV (18%). At the Si and Ge of a channel, its barriers counted from H₂ in the gas were on average 0.33 eV too low (21%), and its energies to free an H atom 0.48 eV too high (18%). Some of the measured barriers count from H₂ dissolved in the oxide, which could move that first error by 0.1 eV (6%) either way. Those are all in Si, SiGe, SiC or SiO₂, and no other material's, passivant's or step's energy was checked. r²SCAN's anharmonic X–H stretches were on average 2.6% from 12 measured ones, some of them on free surfaces. That failed our check, as it did no better between like cases than predicting no change. Against 10 measured levels of dangling bonds at Si and SiC under SiO₂, HSE06 was 0.58 eV off on average (28% of the gap). That failed our check, as it did no better between like cases than predicting no change. On Si its +1/0 levels were on average 0.31 eV too low (28%), and its 0/−1 levels 0.13 eV too high (12%). On SiC those of a C adatom over a second-layer C, which may not be the measured centre, were 2.01 eV too high (62%). Against 46 measured levels of main-group defects in bulk crystals, placed in the middle of such stacks' channels, HSE06 gave a value for 43, and was 0.13 eV off on average (7% of the gap). That missed our marks, but beat predicting no change between like cases. Against 24 measured levels of transition metals placed likewise, HSE06 was 0.18 eV off on average (13% of the gap). That passed our check. Against 9 measured levels in insulators, which are less surely assigned, HSE06 gave a value for 7, and was 0.54 eV off on average (8% of the insulator's calculated gap), mostly too low. That missed our marks, but beat predicting no change between like cases. Against 36 measured valence offsets at insulators, HSE06 was 0.73 eV off on average (36% of their size), mostly too low. That missed our marks, but beat predicting no change between like cases. HSE06's isotropic hyperfine couplings were a median of 22% from 9 measured ones. That missed our marks, but beat predicting no change between like cases. For HfO₂/SiO₂ on Si₀.₇₅Ge₀.₂₅(001), the HSE06 barrier for holes from amorphous HfO₂ into amorphous SiO₂, as a mean over its interfaces, is 0.54 eV (53%) under the median of 2 laboratories' measurements. "], "members": [{"member": "at a depth of 0.1 Å (O99, which was bonded to two Si)", "note": "In HSE06's charge +2 the passivant has left the vacancy's neighbours, and bonds only to O107 and O97. That charge's energies and levels are those of the open vacancy with the passivant beside it. In HSE06's charge +1 the passivant has left the vacancy's neighbours, and bonds only to O107 and O97. That charge's energies and levels are those of the open vacancy with the passivant beside it.", "HSE06": 4.64, "HISS": 4.8, "r²SCAN": 4.81}, {"member": "at a depth of 0.9 Å (O100, which was bonded to two Si)", "HSE06": 5.82, "HISS": 6.0, "r²SCAN": 5.98}, {"member": "at a depth of 1.3 Å (O107, which was bonded to two Si)", "note": "In HSE06's charge +1 the passivant has left the vacancy's neighbours, and bonds only to O163 and O99. That charge's energies and levels are those of the open vacancy with the passivant beside it.", "HSE06": 5.94, "HISS": 6.37, "r²SCAN": 6.02}, {"member": "at a depth of 2.8 Å (O237, which was bonded to two Si)", "HSE06": 6.88, "HISS": 7.08, "r²SCAN": 7.01}], "agreement": {"margin": 0.05, "all methods": {"on_each_member's_sign": {"agree": 4, "disagree": 0}, "on_each_pair's_order": {"agree": 5, "disagree": 0, "too_close_to_tell": 1}}, "HISS against HSE06": {"on_each_member's_sign": {"agree": 4, "disagree": 0}, "on_each_pair's_order": {"agree": 6, "disagree": 0}, "mean_difference": 0.242, "mean_absolute_difference_as_percent_of_the_mean_size": 4.2, "mean_absolute_difference_in_changes_between_members_as_percent_of_their_mean_size": 12.1}, "r²SCAN against HSE06": {"on_each_member's_sign": {"agree": 4, "disagree": 0}, "on_each_pair's_order": {"agree": 5, "disagree": 0, "too_close_to_tell": 1}, "mean_difference": 0.135, "mean_absolute_difference_as_percent_of_the_mean_size": 2.3, "mean_absolute_difference_in_changes_between_members_as_percent_of_their_mean_size": 4.4}}}, {"quantity": "the energy that passivation takes up, in eV, with atoms exchanged with their elements and the Fermi level at mid-gap in Si₀.₇₅Ge₀.₂₅", "methods_and_checks": ["Plane-wave PAW DFT, with waves that fade out about a cutoff of 510 eV and end at 561, the one k-point (¼, ¼, ¼) and 0.01 eV of Gaussian smearing. The meta-GGA r²SCAN and the screened hybrid HSE06 each relaxed all the atoms, at a fixed lattice. The learned potential PET-MAD proposed the forms. Each defect is in its lowest held charge, and a group such as OH is whole unless a note says otherwise. A layer's band edges are calculated apart, in the same functional on a k-mesh, and lined up by the potential at its inner atoms. They are the bulk material's, and lack a thin layer's confinement, though a monolayer's are those of the lone sheet. A crystal's have r²SCAN's shift from spin–orbit coupling, which nothing else has, and a glass's lie in the tails of its bands. Against 10 measured activation energies of H₂'s reaction with dangling bonds and of the H's loss, with zero-point terms, HSE06 was 0.35 eV off on average (16% of their size). That missed our marks, but beat predicting no change between like cases. The others' mean misses were: HISS 0.36 eV (17%), r²SCAN 0.39 eV (18%). At the Si and Ge of a channel, its barriers counted from H₂ in the gas were on average 0.33 eV too low (21%), and its energies to free an H atom 0.48 eV too high (18%). Some of the measured barriers count from H₂ dissolved in the oxide, which could move that first error by 0.1 eV (6%) either way. Those are all in Si, SiGe, SiC or SiO₂, and no other material's, passivant's or step's energy was checked. r²SCAN's anharmonic X–H stretches were on average 2.6% from 12 measured ones, some of them on free surfaces. That failed our check, as it did no better between like cases than predicting no change. Against 10 measured levels of dangling bonds at Si and SiC under SiO₂, HSE06 was 0.58 eV off on average (28% of the gap). That failed our check, as it did no better between like cases than predicting no change. On Si its +1/0 levels were on average 0.31 eV too low (28%), and its 0/−1 levels 0.13 eV too high (12%). On SiC those of a C adatom over a second-layer C, which may not be the measured centre, were 2.01 eV too high (62%). Against 46 measured levels of main-group defects in bulk crystals, placed in the middle of such stacks' channels, HSE06 gave a value for 43, and was 0.13 eV off on average (7% of the gap). That missed our marks, but beat predicting no change between like cases. Against 24 measured levels of transition metals placed likewise, HSE06 was 0.18 eV off on average (13% of the gap). That passed our check. Against 9 measured levels in insulators, which are less surely assigned, HSE06 gave a value for 7, and was 0.54 eV off on average (8% of the insulator's calculated gap), mostly too low. That missed our marks, but beat predicting no change between like cases. Against 36 measured valence offsets at insulators, HSE06 was 0.73 eV off on average (36% of their size), mostly too low. That missed our marks, but beat predicting no change between like cases. HSE06's isotropic hyperfine couplings were a median of 22% from 9 measured ones. That missed our marks, but beat predicting no change between like cases. For HfO₂/SiO₂ on Si₀.₇₅Ge₀.₂₅(001), the HSE06 barrier for holes from amorphous HfO₂ into amorphous SiO₂, as a mean over its interfaces, is 0.54 eV (53%) under the median of 2 laboratories' measurements. "], "members": [{"member": "at a depth of 0.1 Å (O99, which was bonded to two Si)", "note": "In HSE06's charge +2 the passivant has left the vacancy's neighbours, and bonds only to O107 and O97. That charge's energies and levels are those of the open vacancy with the passivant beside it. In HSE06's charge +1 the passivant has left the vacancy's neighbours, and bonds only to O107 and O97. That charge's energies and levels are those of the open vacancy with the passivant beside it.", "HSE06": -0.11, "HISS": -0.28, "r²SCAN": -0.14}, {"member": "at a depth of 0.9 Å (O100, which was bonded to two Si)", "HSE06": -1.29, "HISS": -1.47, "r²SCAN": -1.31}, {"member": "at a depth of 1.3 Å (O107, which was bonded to two Si)", "note": "In HSE06's charge +1 the passivant has left the vacancy's neighbours, and bonds only to O163 and O99. That charge's energies and levels are those of the open vacancy with the passivant beside it.", "HISS": -1.85, "r²SCAN": -1.35}, {"member": "at a depth of 2.8 Å (O237, which was bonded to two Si)", "HSE06": -2.35, "HISS": -2.56, "r²SCAN": -2.34}]}, {"quantity": "the level +2/+1 with the passivant, in eV over the valence edge of Si₀.₇₅Ge₀.₂₅", "methods_and_checks": ["Plane-wave PAW DFT, with waves that fade out about a cutoff of 510 eV and end at 561, the one k-point (¼, ¼, ¼) and 0.01 eV of Gaussian smearing. The meta-GGA r²SCAN and the screened hybrid HSE06 each relaxed all the atoms, at a fixed lattice. The learned potential PET-MAD proposed the forms. Each defect is in its lowest held charge, and a group such as OH is whole unless a note says otherwise. A layer's band edges are calculated apart, in the same functional on a k-mesh, and lined up by the potential at its inner atoms. They are the bulk material's, and lack a thin layer's confinement, though a monolayer's are those of the lone sheet. A crystal's have r²SCAN's shift from spin–orbit coupling, which nothing else has, and a glass's lie in the tails of its bands. Against 10 measured activation energies of H₂'s reaction with dangling bonds and of the H's loss, with zero-point terms, HSE06 was 0.35 eV off on average (16% of their size). That missed our marks, but beat predicting no change between like cases. The others' mean misses were: HISS 0.36 eV (17%), r²SCAN 0.39 eV (18%). At the Si and Ge of a channel, its barriers counted from H₂ in the gas were on average 0.33 eV too low (21%), and its energies to free an H atom 0.48 eV too high (18%). Some of the measured barriers count from H₂ dissolved in the oxide, which could move that first error by 0.1 eV (6%) either way. Those are all in Si, SiGe, SiC or SiO₂, and no other material's, passivant's or step's energy was checked. r²SCAN's anharmonic X–H stretches were on average 2.6% from 12 measured ones, some of them on free surfaces. That failed our check, as it did no better between like cases than predicting no change. Against 10 measured levels of dangling bonds at Si and SiC under SiO₂, HSE06 was 0.58 eV off on average (28% of the gap). That failed our check, as it did no better between like cases than predicting no change. On Si its +1/0 levels were on average 0.31 eV too low (28%), and its 0/−1 levels 0.13 eV too high (12%). On SiC those of a C adatom over a second-layer C, which may not be the measured centre, were 2.01 eV too high (62%). Against 46 measured levels of main-group defects in bulk crystals, placed in the middle of such stacks' channels, HSE06 gave a value for 43, and was 0.13 eV off on average (7% of the gap). That missed our marks, but beat predicting no change between like cases. Against 24 measured levels of transition metals placed likewise, HSE06 was 0.18 eV off on average (13% of the gap). That passed our check. Against 9 measured levels in insulators, which are less surely assigned, HSE06 gave a value for 7, and was 0.54 eV off on average (8% of the insulator's calculated gap), mostly too low. That missed our marks, but beat predicting no change between like cases. Against 36 measured valence offsets at insulators, HSE06 was 0.73 eV off on average (36% of their size), mostly too low. That missed our marks, but beat predicting no change between like cases. HSE06's isotropic hyperfine couplings were a median of 22% from 9 measured ones. That missed our marks, but beat predicting no change between like cases. For HfO₂/SiO₂ on Si₀.₇₅Ge₀.₂₅(001), the HSE06 barrier for holes from amorphous HfO₂ into amorphous SiO₂, as a mean over its interfaces, is 0.54 eV (53%) under the median of 2 laboratories' measurements. "], "members": [{"member": "at a depth of 0.1 Å (O99, which was bonded to two Si)", "note": "In HSE06 these two charges are never the lowest together. In HSE06's charge +2 the passivant has left the vacancy's neighbours, and bonds only to O107 and O97. That charge's energies and levels are those of the open vacancy with the passivant beside it. In HSE06's charge +1 the passivant has left the vacancy's neighbours, and bonds only to O107 and O97. That charge's energies and levels are those of the open vacancy with the passivant beside it.", "HSE06": 0.0, "HISS": 0.03, "TASK": 0.01, "r²SCAN": -0.24}, {"member": "at a depth of 1.3 Å (O107, which was bonded to two Si)", "note": "In HSE06 these two charges are never the lowest together. In HSE06's charge +1 the passivant has left the vacancy's neighbours, and bonds only to O163 and O99. That charge's energies and levels are those of the open vacancy with the passivant beside it."}]}, {"quantity": "the level +2/0 with the passivant, in eV over the valence edge of Si₀.₇₅Ge₀.₂₅", "methods_and_checks": ["Plane-wave PAW DFT, with waves that fade out about a cutoff of 510 eV and end at 561, the one k-point (¼, ¼, ¼) and 0.01 eV of Gaussian smearing. The meta-GGA r²SCAN and the screened hybrid HSE06 each relaxed all the atoms, at a fixed lattice. The learned potential PET-MAD proposed the forms. Each defect is in its lowest held charge, and a group such as OH is whole unless a note says otherwise. A layer's band edges are calculated apart, in the same functional on a k-mesh, and lined up by the potential at its inner atoms. They are the bulk material's, and lack a thin layer's confinement, though a monolayer's are those of the lone sheet. A crystal's have r²SCAN's shift from spin–orbit coupling, which nothing else has, and a glass's lie in the tails of its bands. Against 10 measured activation energies of H₂'s reaction with dangling bonds and of the H's loss, with zero-point terms, HSE06 was 0.35 eV off on average (16% of their size). That missed our marks, but beat predicting no change between like cases. The others' mean misses were: HISS 0.36 eV (17%), r²SCAN 0.39 eV (18%). At the Si and Ge of a channel, its barriers counted from H₂ in the gas were on average 0.33 eV too low (21%), and its energies to free an H atom 0.48 eV too high (18%). Some of the measured barriers count from H₂ dissolved in the oxide, which could move that first error by 0.1 eV (6%) either way. Those are all in Si, SiGe, SiC or SiO₂, and no other material's, passivant's or step's energy was checked. r²SCAN's anharmonic X–H stretches were on average 2.6% from 12 measured ones, some of them on free surfaces. That failed our check, as it did no better between like cases than predicting no change. Against 10 measured levels of dangling bonds at Si and SiC under SiO₂, HSE06 was 0.58 eV off on average (28% of the gap). That failed our check, as it did no better between like cases than predicting no change. On Si its +1/0 levels were on average 0.31 eV too low (28%), and its 0/−1 levels 0.13 eV too high (12%). On SiC those of a C adatom over a second-layer C, which may not be the measured centre, were 2.01 eV too high (62%). Against 46 measured levels of main-group defects in bulk crystals, placed in the middle of such stacks' channels, HSE06 gave a value for 43, and was 0.13 eV off on average (7% of the gap). That missed our marks, but beat predicting no change between like cases. Against 24 measured levels of transition metals placed likewise, HSE06 was 0.18 eV off on average (13% of the gap). That passed our check. Against 9 measured levels in insulators, which are less surely assigned, HSE06 gave a value for 7, and was 0.54 eV off on average (8% of the insulator's calculated gap), mostly too low. That missed our marks, but beat predicting no change between like cases. Against 36 measured valence offsets at insulators, HSE06 was 0.73 eV off on average (36% of their size), mostly too low. That missed our marks, but beat predicting no change between like cases. HSE06's isotropic hyperfine couplings were a median of 22% from 9 measured ones. That missed our marks, but beat predicting no change between like cases. For HfO₂/SiO₂ on Si₀.₇₅Ge₀.₂₅(001), the HSE06 barrier for holes from amorphous HfO₂ into amorphous SiO₂, as a mean over its interfaces, is 0.54 eV (53%) under the median of 2 laboratories' measurements. "], "members": [{"member": "at a depth of 0.1 Å (O99, which was bonded to two Si)", "note": "In HSE06's charge +2 the passivant has left the vacancy's neighbours, and bonds only to O107 and O97. That charge's energies and levels are those of the open vacancy with the passivant beside it. In HSE06's charge +1 the passivant has left the vacancy's neighbours, and bonds only to O107 and O97. That charge's energies and levels are those of the open vacancy with the passivant beside it.", "HSE06": -1.18, "HISS": -1.16, "TASK": -1.78, "r²SCAN": -1.52}, {"member": "at a depth of 1.3 Å (O107, which was bonded to two Si)", "note": "In HSE06's charge +1 the passivant has left the vacancy's neighbours, and bonds only to O163 and O99. That charge's energies and levels are those of the open vacancy with the passivant beside it.", "HISS": -1.11, "TASK": -1.3, "r²SCAN": -1.35}]}, {"quantity": "the level +1/0 with the passivant, in eV over the valence edge of Si₀.₇₅Ge₀.₂₅", "methods_and_checks": ["Plane-wave PAW DFT, with waves that fade out about a cutoff of 510 eV and end at 561, the one k-point (¼, ¼, ¼) and 0.01 eV of Gaussian smearing. The meta-GGA r²SCAN and the screened hybrid HSE06 each relaxed all the atoms, at a fixed lattice. The learned potential PET-MAD proposed the forms. Each defect is in its lowest held charge, and a group such as OH is whole unless a note says otherwise. A layer's band edges are calculated apart, in the same functional on a k-mesh, and lined up by the potential at its inner atoms. They are the bulk material's, and lack a thin layer's confinement, though a monolayer's are those of the lone sheet. A crystal's have r²SCAN's shift from spin–orbit coupling, which nothing else has, and a glass's lie in the tails of its bands. Against 10 measured activation energies of H₂'s reaction with dangling bonds and of the H's loss, with zero-point terms, HSE06 was 0.35 eV off on average (16% of their size). That missed our marks, but beat predicting no change between like cases. The others' mean misses were: HISS 0.36 eV (17%), r²SCAN 0.39 eV (18%). At the Si and Ge of a channel, its barriers counted from H₂ in the gas were on average 0.33 eV too low (21%), and its energies to free an H atom 0.48 eV too high (18%). Some of the measured barriers count from H₂ dissolved in the oxide, which could move that first error by 0.1 eV (6%) either way. Those are all in Si, SiGe, SiC or SiO₂, and no other material's, passivant's or step's energy was checked. r²SCAN's anharmonic X–H stretches were on average 2.6% from 12 measured ones, some of them on free surfaces. That failed our check, as it did no better between like cases than predicting no change. Against 10 measured levels of dangling bonds at Si and SiC under SiO₂, HSE06 was 0.58 eV off on average (28% of the gap). That failed our check, as it did no better between like cases than predicting no change. On Si its +1/0 levels were on average 0.31 eV too low (28%), and its 0/−1 levels 0.13 eV too high (12%). On SiC those of a C adatom over a second-layer C, which may not be the measured centre, were 2.01 eV too high (62%). Against 46 measured levels of main-group defects in bulk crystals, placed in the middle of such stacks' channels, HSE06 gave a value for 43, and was 0.13 eV off on average (7% of the gap). That missed our marks, but beat predicting no change between like cases. Against 24 measured levels of transition metals placed likewise, HSE06 was 0.18 eV off on average (13% of the gap). That passed our check. Against 9 measured levels in insulators, which are less surely assigned, HSE06 gave a value for 7, and was 0.54 eV off on average (8% of the insulator's calculated gap), mostly too low. That missed our marks, but beat predicting no change between like cases. Against 36 measured valence offsets at insulators, HSE06 was 0.73 eV off on average (36% of their size), mostly too low. That missed our marks, but beat predicting no change between like cases. HSE06's isotropic hyperfine couplings were a median of 22% from 9 measured ones. That missed our marks, but beat predicting no change between like cases. For HfO₂/SiO₂ on Si₀.₇₅Ge₀.₂₅(001), the HSE06 barrier for holes from amorphous HfO₂ into amorphous SiO₂, as a mean over its interfaces, is 0.54 eV (53%) under the median of 2 laboratories' measurements. "], "members": [{"member": "at a depth of 0.1 Å (O99, which was bonded to two Si)", "note": "In HSE06 these two charges are never the lowest together. In HSE06's charge +2 the passivant has left the vacancy's neighbours, and bonds only to O107 and O97. That charge's energies and levels are those of the open vacancy with the passivant beside it. In HSE06's charge +1 the passivant has left the vacancy's neighbours, and bonds only to O107 and O97. That charge's energies and levels are those of the open vacancy with the passivant beside it.", "HSE06": -2.36, "HISS": -2.35, "TASK": -3.58, "r²SCAN": -2.8}, {"member": "at a depth of 1.3 Å (O107, which was bonded to two Si)", "note": "In HSE06 these two charges are never the lowest together. In HSE06's charge +1 the passivant has left the vacancy's neighbours, and bonds only to O163 and O99. That charge's energies and levels are those of the open vacancy with the passivant beside it.", "HSE06": -3.22, "HISS": -3.63, "TASK": -3.86, "r²SCAN": -3.46}], "agreement": {"margin": 0.05, "HISS against HSE06": {"on_each_member's_sign": {"agree": 2, "disagree": 0}, "on_each_pair's_order": {"agree": 1, "disagree": 0}, "mean_difference": -0.2, "mean_absolute_difference_as_percent_of_the_mean_size": 7.5, "mean_absolute_difference_in_changes_between_members_as_percent_of_their_mean_size": 48.8}, "TASK against HSE06": {"on_each_member's_sign": {"agree": 2, "disagree": 0}, "on_each_pair's_order": {"agree": 1, "disagree": 0}, "mean_difference": -0.93, "mean_absolute_difference_as_percent_of_the_mean_size": 33.3, "mean_absolute_difference_in_changes_between_members_as_percent_of_their_mean_size": 67.4}, "r²SCAN against HSE06": {"on_each_member's_sign": {"agree": 2, "disagree": 0}, "on_each_pair's_order": {"agree": 1, "disagree": 0}, "mean_difference": -0.34, "mean_absolute_difference_as_percent_of_the_mean_size": 12.2, "mean_absolute_difference_in_changes_between_members_as_percent_of_their_mean_size": 23.3}}}]}